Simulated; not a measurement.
{"formula": "SrYCuSe2S", "space_group": "Cmcm", "property": "shifts of the vibrations at Γ with pressure", "method": {"name": "harmonic modes at Γ, from force constants by perturbation theory in r²SCAN, in cells with 2% less and more volume, with the shape and atoms relaxed", "program": "The DFT code, with our own scripts for the modes and their slopes", "known_error": "In our tests on 14 insulators without moments, half of 62 measured slopes, all under 10 cm⁻¹ per GPa, were met within 0.4, and nine in ten within 1.1."}, "notes": ["A Grüneisen parameter is −d ln ν/d ln V, and a slope is that times the frequency over the bulk modulus, both at zero pressure and 0 K.", "In our tests, two codes' Grüneisen parameters differed by up to 0.15 for lines above 170 cm⁻¹, and mostly by up to 0.4 for those from 90 to 150, and none under 90 was compared. For a line near 90 cm⁻¹ that pressure softens fast, they were −5.9 and −4.4.", "Polar modes are taken at their transverse frequencies.", "The remaining notes are on the crystal's structure and ground state.", "r²SCAN puts Cu's and Ag's filled d levels too high, so such a compound's gap is typically 0.6 to 1.1 eV too narrow, and can close."], "values": {"highest_mode_slope_cm-1_per_GPa": 7.0, "highest_mode_gruneisen_parameter": 1.38, "least_gruneisen_parameter_of_modes_from_50_cm-1": 0.79, "modes": [{"frequency_cm-1": 63, "symmetry": "B1u", "allowed_in": "infrared", "gruneisen_parameter": 1.1, "slope_cm-1_per_GPa": 1.3, "kinetic_energy_and_motion": "Sr 34%, Se 32%, Y 24%"}, {"frequency_cm-1": 68, "symmetry": "Au", "allowed_in": "neither Raman nor infrared", "gruneisen_parameter": 1.4, "slope_cm-1_per_GPa": 1.7, "kinetic_energy_and_motion": "Se 59%, Y 41%"}, {"frequency_cm-1": 70, "symmetry": "B1g", "allowed_in": "Raman", "gruneisen_parameter": 1.9, "slope_cm-1_per_GPa": 2.3, "kinetic_energy_and_motion": "Cu 64%, Sr 24%"}, {"frequency_cm-1": 76, "symmetry": "Ag", "allowed_in": "Raman", "gruneisen_parameter": 2.0, "slope_cm-1_per_GPa": 2.6, "kinetic_energy_and_motion": "Cu 45%, Sr 28%, Se 19%"}, {"frequency_cm-1": 79, "symmetry": "B3u", "allowed_in": "infrared", "gruneisen_parameter": 2.5, "slope_cm-1_per_GPa": 3.4, "kinetic_energy_and_motion": "Cu 77%"}, {"frequency_cm-1": 79, "symmetry": "B3g", "allowed_in": "Raman", "gruneisen_parameter": 2.6, "slope_cm-1_per_GPa": 3.7, "kinetic_energy_and_motion": "Sr 64%, Se 30%"}, {"frequency_cm-1": 90, "symmetry": "B1g", "allowed_in": "Raman", "gruneisen_parameter": 2.6, "slope_cm-1_per_GPa": 4.0, "kinetic_energy_and_motion": "Sr 61%, Cu 29%"}, {"frequency_cm-1": 97, "symmetry": "B3g", "allowed_in": "Raman", "gruneisen_parameter": 1.4, "slope_cm-1_per_GPa": 2.3, "kinetic_energy_and_motion": "Cu 54%, Se 25%, Sr 21%"}, {"frequency_cm-1": 99, "symmetry": "B2u", "allowed_in": "infrared", "gruneisen_parameter": 1.4, "slope_cm-1_per_GPa": 2.4, "kinetic_energy_and_motion": "Cu 47%, Se 31%"}, {"frequency_cm-1": 100, "symmetry": "B1u", "allowed_in": "infrared", "gruneisen_parameter": 2.8, "slope_cm-1_per_GPa": 4.8, "kinetic_energy_and_motion": "Sr 45%, Se 35%, Y 18%"}, {"frequency_cm-1": 103, "symmetry": "B3u", "allowed_in": "infrared", "gruneisen_parameter": 2.5, "slope_cm-1_per_GPa": 4.5, "kinetic_energy_and_motion": "Sr 73%, Y 20%"}, {"frequency_cm-1": 109, "symmetry": "Ag", "allowed_in": "Raman", "gruneisen_parameter": 1.6, "slope_cm-1_per_GPa": 3.1, "kinetic_energy_and_motion": "Sr 65%, Se 18%, Cu 17%"}, {"frequency_cm-1": 111, "symmetry": "B1u", "allowed_in": "infrared", "gruneisen_parameter": 1.1, "slope_cm-1_per_GPa": 2.0, "kinetic_energy_and_motion": "Y 51%, Cu 23%, Se 19%"}, {"frequency_cm-1": 122, "symmetry": "B2u", "allowed_in": "infrared", "gruneisen_parameter": 2.0, "slope_cm-1_per_GPa": 4.2, "kinetic_energy_and_motion": "Sr 63%, Se 28%"}, {"frequency_cm-1": 133, "symmetry": "B2g", "allowed_in": "Raman", "gruneisen_parameter": 1.4, "slope_cm-1_per_GPa": 3.3, "kinetic_energy_and_motion": "Se 100%"}, {"frequency_cm-1": 140, "symmetry": "B1g", "allowed_in": "Raman", "gruneisen_parameter": 1.7, "slope_cm-1_per_GPa": 4.1, "kinetic_energy_and_motion": "Se 87%"}, {"frequency_cm-1": 148, "symmetry": "B2u", "allowed_in": "infrared", "gruneisen_parameter": 1.7, "slope_cm-1_per_GPa": 4.4, "kinetic_energy_and_motion": "Y 49%, Se 30%, Cu 18%"}, {"frequency_cm-1": 152, "symmetry": "B3g", "allowed_in": "Raman", "gruneisen_parameter": 1.5, "slope_cm-1_per_GPa": 4.0, "kinetic_energy_and_motion": "Se 75%"}, {"frequency_cm-1": 154, "symmetry": "Au", "allowed_in": "neither Raman nor infrared", "gruneisen_parameter": 1.4, "slope_cm-1_per_GPa": 3.8, "kinetic_energy_and_motion": "Y 59%, Se 41%"}, {"frequency_cm-1": 158, "symmetry": "B1u", "allowed_in": "infrared", "gruneisen_parameter": 1.4, "slope_cm-1_per_GPa": 3.7, "kinetic_energy_and_motion": "Cu 43%, Se 41%, Y 16%; stretches Cu–Se"}, {"frequency_cm-1": 158, "symmetry": "B3u", "allowed_in": "infrared", "gruneisen_parameter": 1.5, "slope_cm-1_per_GPa": 4.1, "kinetic_energy_and_motion": "Y 52%, Se 44%"}, {"frequency_cm-1": 165, "symmetry": "Ag", "allowed_in": "Raman", "gruneisen_parameter": 1.2, "slope_cm-1_per_GPa": 3.4, "kinetic_energy_and_motion": "Se 87%"}, {"frequency_cm-1": 181, "symmetry": "Ag", "allowed_in": "Raman", "gruneisen_parameter": 1.33, "slope_cm-1_per_GPa": 4.2, "kinetic_energy_and_motion": "Se 68%, Cu 28%; stretches Cu–Se"}, {"frequency_cm-1": 185, "symmetry": "B3g", "allowed_in": "Raman", "gruneisen_parameter": 1.21, "slope_cm-1_per_GPa": 3.9, "kinetic_energy_and_motion": "Se 69%, Cu 31%; stretches Cu–Se"}, {"frequency_cm-1": 196, "symmetry": "B2u", "allowed_in": "infrared", "gruneisen_parameter": 0.93, "slope_cm-1_per_GPa": 3.2, "kinetic_energy_and_motion": "Se 40%, Y 33%"}, {"frequency_cm-1": 197, "symmetry": "B1u", "allowed_in": "infrared", "gruneisen_parameter": 1.09, "slope_cm-1_per_GPa": 3.7, "kinetic_energy_and_motion": "Y 55%, Se 34%"}, {"frequency_cm-1": 211, "symmetry": "B2u", "allowed_in": "infrared", "gruneisen_parameter": 0.79, "slope_cm-1_per_GPa": 2.9, "kinetic_energy_and_motion": "Y 66%, Se 31%"}, {"frequency_cm-1": 220, "symmetry": "B1g", "allowed_in": "Raman", "gruneisen_parameter": 1.96, "slope_cm-1_per_GPa": 7.5, "kinetic_energy_and_motion": "S 91%; stretches Cu–S"}, {"frequency_cm-1": 222, "symmetry": "B3u", "allowed_in": "infrared", "gruneisen_parameter": 1.92, "slope_cm-1_per_GPa": 7.4, "kinetic_energy_and_motion": "S 90%; stretches Cu–S"}, {"frequency_cm-1": 243, "symmetry": "Ag", "allowed_in": "Raman", "gruneisen_parameter": 1.3, "slope_cm-1_per_GPa": 5.5, "kinetic_energy_and_motion": "S 89%"}, {"frequency_cm-1": 245, "symmetry": "B2u", "allowed_in": "infrared", "gruneisen_parameter": 1.42, "slope_cm-1_per_GPa": 6.1, "kinetic_energy_and_motion": "S 82%"}, {"frequency_cm-1": 257, "symmetry": "B1u", "allowed_in": "infrared", "gruneisen_parameter": 2.05, "slope_cm-1_per_GPa": 9.2, "kinetic_energy_and_motion": "S 82%, Y 15%"}, {"frequency_cm-1": 291, "symmetry": "B3g", "allowed_in": "Raman", "gruneisen_parameter": 1.38, "slope_cm-1_per_GPa": 7.0, "kinetic_energy_and_motion": "S 98%"}], "bulk_modulus_GPa": 57, "percent_change_of_axes_for_1_percent_of_volume": {"a": 0.28, "b": 0.41, "c": 0.31}}, "structure": {"cell": {"a": 4.041, "b": 13.399, "c": 10.32}, "sites": [["Sr", "4c", 0, 0.2613, 0.25], ["Y", "4a", 0, 0, 0], ["Cu", "4c", 0, 0.5253, 0.25], ["Se", "8f", 0, 0.3586, 0.5661], ["S", "4c", 0, 0.9294, 0.25]], "relaxed_in": "r²SCAN", "starting_structure": "a calculated one from the Open Quantum Materials Database"}, "ground_state": {"method": "r²SCAN", "program": "dft", "energy_above_hull_meV_per_atom": 0, "magnetic_order": "none"}, "notes_on_the_results": {"notes": ["A separate calculation of its harmonic spectrum, by frozen waves, found no imaginary mode at its own wavevectors."]}, "run_times": {"this_property": ["r²SCAN relaxation in a fixed cell, 6 runs (12 atoms, 144 k-points): from 11 s (1 step) to 33 s (4 steps) on 16 vCPUs (AMD EPYC), summing to 2.1 min.", "r²SCAN DFPT Γ-point phonons with their ground state, 3 runs (12 atoms, 81 k-points): 19 to 86 s each on 16 vCPUs, summing to 2.5 min.", "Together these used 73 vCPU-minutes."]}}